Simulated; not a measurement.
{"formula": "BaCu2S2", "space_group": "Pnma", "property": "surface energy and band edges", "of": {"face": "(0 0 1)", "termination": "CuS, with Cu at 0.74 Å beneath it as cut"}, "method": {"name": "r²SCAN on a slab, with HSE06 for the band edges that are marked so", "program": "dft", "known_error": "In our tests on ten faces, ionisation energies were on average 0.4 eV off in HSE06 and 0.8 in r²SCAN, and up to 1.1 and 1.7 too low (MgO), and seven faces' affinities 0.3 and 0.4 eV off on average, and up to 0.9 and 1.2; the surface energy is untested."}, "notes": ["The band edges are the crystal's own, and leave out the face's states in the gap.", "The cut breaks 10.8 Ba–S (3.11 Å) and 10.8 Cu–S (2.37 to 2.55 Å) bonds per nm², besides 5.4 Cu–Cu (2.69 Å) contacts, for the two new faces together.", "The slab is bare and stoichiometric. A learned potential (PET-OMat) chose its cut and starting positions, from which r²SCAN relaxed it, with its middle held. A reconstruction may have been missed.", "The remaining notes are on the crystal's structure and ground state.", "A real form can lie above another if it is made at high pressure or temperature. DFT can also misrank two forms, as r²SCAN puts rutile above anatase, and hcp Co above bcc.", "r²SCAN puts Cu's and Ag's filled d levels too high, so such a compound's gap is typically 0.6 to 1.1 eV too narrow, and can close."], "caution": "Some of these results are doubtful; see the notes after them.", "structure": {"cell": {"a": 9.238, "b": 4.026, "c": 10.356}, "sites": [["Ba", "4c", 0.2394, 0.25, 0.1759], ["Cu", "4c", 0.0567, 0.25, 0.8858], ["Cu", "4c", 0.0828, 0.25, 0.4561], ["S", "4c", 0.3433, 0.25, 0.4586], ["S", "4c", 0.4814, 0.25, 0.8332]], "relaxed_in": "r²SCAN", "starting_structure": "a measured one from the Crystallography Open Database", "slab": {"atoms": 40, "thickness_A": 20.7, "surface_cell": {"a": 4.03, "b": 9.24, "gamma": 90.0}}}, "values": {"surface_energy_J_per_m2": 0.71, "ionisation_energy_eV": 4.23, "electron_affinity_eV": 2.9, "ionisation_energy_hse06_eV": 4.81, "electron_affinity_hse06_eV": 2.74, "gap_at_face_eV": 1.09, "empty_surface_states_below_conduction_bottom_eV": 0.23, "tensile_surface_stress_averaged_over_directions_N_per_m": 0.8, "outer_atoms_move_out_from_slab_middle_A": {"Cu": -0.41, "S": 0.15}}, "ground_state": {"method": "r²SCAN", "program": "dft", "energy_above_hull_meV_per_atom": 9, "magnetic_order": "none"}, "notes_on_the_results": {"notes": ["Another cut of this face, which the learned potential puts about as low or lower, wasn't calculated to the end or failed a check.", "The remaining notes are on the crystal's structure and ground state.", "The crystal lies 9 meV per atom above another structure of this formula, one from our own calculations in space group P2_1/c."]}, "run_times": {"this_property": ["The learned potential PET-OMat, first guess at the structure, which DFT may not use (20 atoms): 8 s on 4 vCPUs (AMD EPYC).", "The learned potential PET-OMat, screening and relaxations of candidate slabs, 3 runs (at most 128 atoms): from 55 s (1 face) to 8.8 min (13 faces) on 16 vCPUs (AMD EPYC), summing to 11 min.", "r²SCAN relaxation in a fixed cell, 2 runs (80 atoms, 4 k-points, cell with vacuum, 5 steps): 5 s each on one H100 GPU.", "r²SCAN relaxation in a fixed cell (20 atoms, 8 k-points, cell with vacuum, 5 steps): 41 s on 4 vCPUs (Intel Xeon 6975P-C).", "r²SCAN single point, 5 runs: from 19 s (20 atoms, 32 k-points) to 4.7 min (80 atoms, 4 k-points, cell with vacuum) on 4 vCPUs (Intel Xeon), summing to 8.3 min.", "r²SCAN relaxation in a fixed cell, 6 runs (cell with vacuum): from 15 s (20 atoms, 8 k-points, 5 steps) to 2.5 min (120 atoms, 4 k-points, 6 steps) on 16 vCPUs (AMD EPYC), summing to 7.2 min.", "r²SCAN single point, 7 runs (cell with vacuum): from 17 s (40 atoms, 15 k-points) to 70 s (120 atoms, 4 k-points) on 16 vCPUs (AMD EPYC), summing to 4.5 min.", "r²SCAN single point, 5 runs: from 16 s (20 atoms, 6 k-points, cell with vacuum) to 47 s (40 atoms, 8 k-points, cell with vacuum) on 4 vCPUs (AMD EPYC), summing to 2.3 min.", "r²SCAN single point with band energies, 4 runs (cell with vacuum): from 38 s (40 atoms, 15 k-points, bands at 21 k-points) to 4.2 min (120 atoms, 4 k-points, bands at 12 k-points) on 16 vCPUs (AMD EPYC), summing to 10 min.", "r²SCAN single point with band energies, 2 runs (20 atoms, bands at 1 k-point): 18 s (20 k-points) and 25 s (63 k-points) on 4 vCPUs (AMD EPYC).", "HSE06 single point with band energies (20 atoms, 63 k-points, bands at 2 k-points): 83 s on 16 vCPUs (AMD EPYC).", "HSE06 single point, 4 runs (cell with vacuum): from 24 s (20 atoms, 6 k-points) to 3.3 min (80 atoms, 2 k-points) on 16 vCPUs (AMD EPYC), summing to 8.4 min.", "Together these used 12 vCPU-hours and 10 s of an H100.", "These runs were for 5 cuts of its faces together."]}}